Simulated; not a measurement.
{"material": "amorphous SiO₂/largely crystalline HfO₂ with an oxide layer of In, at 10.9×10¹⁴ cations/cm²", "family": "thinner and thicker dipole layers between amorphous silica and largely crystalline hafnia", "design": {"dopant": "In", "codopant": null, "share": 50, "cations": 12}, "added_cations_1e14_per_cm2": {"In": 10.88}, "method": "Learned potentials made this structure. NEP89 quenched the two films, and PET-MAD relaxed them, and then, with every mass set to 25 u, melted the middle of the stack at 5000 K, held it at 3200 K for 4.5 ps, cooled it to 1400 K in 9 ps and then to 100 K, and relaxed it. r²SCAN at 500 eV (PAW, Γ point, dipole correction) then relaxed it for up to 12 steps, towards 0.12 eV/Å. Atoms tagged 0 stayed where the potentials put them, and those tagged 2 moved as one body. The undoped stacks' and crystalline oxides' values were calculated beforehand in the DFT code, with the same PAW files. A threshold shift is the vacuum step of a blank, which is the same stack with a layer of HfO₂, less this stack's. The blank's layer has as many cations as this one. What HSE06 adds to the blank is taken from a blank with eight. No cell was tested for whether bonds still join the silica to the hafnia.", "check_against_measurements": "At this dose the method failed its check. With La, Al and Y, mean shifts from the blank were 0.37 V off, where predicting no shift gives 0.29, though the three came out in the measured order. From the stack with no layer, which wasn't the check's zero, they were 0.20 V off. The measured values were interpolated or scaled from other doses, and the other elements and quantities are unchecked at this one. No measured shift was compared for In.", "limits": "There is no silicon channel, gate metal or fixed charge, and the layer was put at the interface by hand. The potentials have no explicit long-range electrostatics. PET-MAD's energies favour large dipoles more than r²SCAN's do, so it probably exaggerates differences between layers. The slab's free faces can set its gap. The melt's height is fixed by an assumed volume for each oxide, which the added thickness mostly repeats.", "note": "This is one small glass. Its step scatters from glass to glass by 0.6 to 1.2 V, depending on the layer, so only the mean of many is a prediction. A state's shares are as the DFT code divides it among the atoms, and another division would give other shares.", "zero_of_the_shifts": "The blank only adds HfO₂ to HfO₂, which should shift nothing, yet its vacuum step lies 0.41 ± 0.05 V from that of the stack with no layer, for an unknown cause. So the zero of these shifts is unsure by about that much, and those from the blank were mostly more negative than the measured ones. This layer's mean shift is negative from the blank and positive from the stack with no layer, so the calculation doesn't show which way it moves a threshold.", "threshold_shift_of_all_cells_V": {"mean": -0.212, "standard_error": 0.07, "cells": 126, "mean_from_the_stack_with_no_layer": 0.197}, "r2SCAN": {"vacuum_step_hafnia_less_silica_eV": -1.771, "slab_gap_eV": 2.748, "highest_filled_state_shares": {"O": 0.95, "Si": 0.03, "Hf": 0.01, "In": 0.01}, "lowest_empty_state_shares": {"O": 0.57, "Si": 0.03, "Hf": 0.05, "In": 0.35}, "threshold_shift_V": -0.3, "largest_force_left_eV_per_angstrom": 0.613, "dopants": {"In": {"effective_coordination_number": 4.79, "oxygen_bond_angstrom": 2.127, "share_of_its_oxygens_on_Si": 0.33, "share_of_its_oxygens_on_Hf": 0.7}}, "Si_O_Si_bridges": 39, "oxygens_on_one_Si": 18, "O_O_bonds": 0}, "structure_from_the_learned_potentials": {"cell_angstrom": [10.5, 10.5, 30.0], "elements": "O O O Si O O Si Si O O O O O O Si O O Si Si O O O Si O O Si Si Si Si O O O Si Si O O O O O O O O O Si O Si O O O O O O Si Si Si O Si O Si O Si O O Si O Si Si O O O O O O O Hf Hf O O O Hf O O O Hf O Hf Hf O O O O Hf O Hf O O Hf O Hf O Hf O O Hf O Hf O O O O O O Hf O O O O Hf Hf Hf O O O O O Hf O Hf O O O Hf Hf Hf O O Hf O Hf O O O O O O In In O O O O O In O In O In O In In O In In O O O O O In O In O In O", "tags": "010101000100110001111001111100000010100001110011001100111000000011110011212111122111122221111111211112222122122221112211222111121211211221221121111111111111111111111111111111", "positions_angstrom": [[1.491, 1.993, 8.706], [1.827, 4.271, 9.859], [9.067, 2.102, 5.2], [6.065, 10.387, 12.554], [9.126, 8.83, 7.358], [8.902, 5.822, 14.981], [10.117, 4.784, 8.082], [3.852, 3.66, 6.369], [1.049, 8.034, 7.425], [4.737, 0.276, 11.668], [8.272, 7.332, 5.357], [5.706, 0.946, 7.927], [7.226, 2.002, 9.844], [0.298, 10.13, 8.932], [5.2, 6.271, 6.984], [8.322, 10.027, 5.162], [3.523, 3.583, 7.929], [1.015, 0.801, 9.797], [3.174, 6.824, 11.894], [5.695, 3.309, 11.708], [7.714, 7.28, 10.154], [2.605, 4.09, 5.457], [10.39, 8.672, 8.36], [2.376, 0.134, 10.487], [7.065, 1.155, 12.399], [1.825, 9.975, 14.873], [6.881, 8.703, 10.286], [7.035, 2.492, 11.422], [1.323, 4.971, 5.831], [8.034, 4.657, 5.554], [4.728, 7.453, 5.978], [4.507, 6.543, 8.431], [7.152, 0.854, 8.678], [3.943, 8.838, 6.274], [3.157, 7.485, 10.388], [4.949, 4.838, 6.279], [9.727, 5.146, 9.666], [9.481, 3.463, 7.378], [6.614, 1.457, 5.481], [8.233, 0.871, 7.459], [0.058, 4.29, 5.092], [7.493, 9.94, 9.443], [0.921, 9.695, 13.55], [4.071, 7.928, 9.112], [1.112, 4.947, 7.459], [1.286, 8.006, 5.812], [0.17, 1.348, 11.067], [3.721, 2.303, 10.11], [4.82, 10.1, 5.847], [6.773, 6.34, 7.245], [8.262, 3.461, 11.901], [10.189, 7.74, 9.674], [9.26, 3.594, 5.761], [5.319, 1.043, 6.337], [2.636, 3.082, 9.166], [5.789, 8.912, 18.569], [3.451, 1.126, 11.193], [9.29, 6.03, 7.442], [9.034, 8.709, 5.733], [0.013, 8.662, 5.084], [8.076, 6.075, 6.361], [2.578, 8.879, 5.423], [1.52, 6.485, 5.334], [8.101, 0.973, 5.836], [5.396, 8.577, 9.724], [8.206, 7.292, 15.257], [9.196, 6.618, 10.296], [9.572, 6.368, 11.872], [3.565, 8.89, 7.853], [4.25, 2.17, 5.941], [6.799, 9.089, 11.864], [3.32, 9.351, 14.86], [6.911, 5.341, 24.21], [2.652, 6.769, 21.366], [4.198, 5.578, 24.31], [9.708, 1.507, 20.277], [6.047, 10.427, 20.735], [9.864, 0.846, 16.772], [6.59, 7.264, 15.144], [4.315, 1.676, 24.349], [8.222, 0.227, 24.352], [8.862, 10.178, 19.236], [9.956, 3.548, 20.218], [8.937, 4.005, 13.642], [8.062, 5.296, 18.74], [6.98, 7.269, 23.523], [1.416, 3.534, 22.74], [5.277, 7.291, 24.743], [10.496, 3.459, 24.329], [0.28, 8.446, 18.856], [2.779, 5.708, 18.82], [4.664, 7.73, 14.772], [1.292, 9.452, 16.359], [6.657, 7.029, 18.648], [8.398, 1.229, 21.954], [9.0, 8.398, 14.409], [9.573, 9.049, 24.145], [2.241, 3.907, 20.886], [1.615, 7.201, 19.66], [5.403, 6.958, 20.232], [9.553, 8.831, 20.61], [8.039, 8.027, 24.916], [8.326, 6.152, 22.378], [9.189, 5.078, 23.903], [5.706, 1.925, 22.916], [1.232, 3.826, 19.18], [2.729, 2.085, 23.267], [4.909, 5.366, 22.495], [0.373, 10.305, 21.058], [2.344, 4.991, 23.747], [2.993, 10.468, 24.509], [8.498, 8.982, 22.434], [6.4, 3.847, 22.761], [8.18, 7.426, 19.96], [0.135, 7.182, 21.132], [0.892, 1.817, 18.978], [10.272, 6.738, 24.389], [4.188, 8.905, 23.979], [4.761, 8.873, 20.598], [2.876, 5.598, 16.765], [4.646, 3.626, 24.824], [5.506, 10.486, 24.469], [8.034, 3.266, 23.808], [7.003, 0.546, 16.641], [7.884, 2.025, 19.315], [9.129, 5.5, 20.591], [3.422, 9.575, 22.12], [9.4, 1.77, 23.686], [1.748, 1.129, 14.909], [0.221, 0.321, 24.296], [3.07, 8.709, 19.411], [6.783, 3.717, 19.111], [6.842, 0.086, 22.843], [8.41, 2.201, 16.233], [3.619, 0.744, 17.076], [2.892, 7.319, 24.205], [1.702, 0.189, 22.776], [2.181, 3.662, 17.294], [1.308, 6.796, 22.998], [5.813, 8.74, 22.576], [0.365, 1.89, 22.186], [0.028, 5.038, 22.329], [0.85, 8.765, 23.112], [7.5, 4.189, 21.12], [5.126, 3.637, 20.142], [3.225, 9.286, 17.436], [9.745, 5.572, 17.09], [7.431, 3.582, 14.888], [6.627, 2.994, 17.236], [4.197, 5.604, 15.083], [1.128, 6.235, 16.4], [1.592, 6.925, 12.364], [5.157, 0.948, 15.616], [3.815, 7.498, 16.659], [1.42, 1.701, 16.905], [5.704, 10.017, 14.1], [5.78, 4.372, 15.901], [3.29, 5.185, 12.014], [1.06, 4.946, 11.544], [4.001, 5.266, 20.57], [9.438, 2.191, 14.356], [4.164, 3.553, 12.982], [9.826, 9.376, 17.28], [0.215, 5.652, 19.064], [9.688, 3.525, 17.016], [2.818, 1.945, 12.483], [8.555, 7.585, 16.905], [0.441, 3.861, 13.117], [6.864, 0.254, 18.755], [5.664, 5.491, 17.76], [10.446, 7.943, 13.061], [4.236, 7.51, 12.871], [0.667, 1.673, 13.066], [4.652, 2.842, 14.883]]}, "structure_after_r2SCAN": {"cell_angstrom": [10.5, 10.5, 30.0], "elements": "O O O Si O O Si Si O O O O O O Si O O Si Si O O O Si O O Si Si Si Si O O O Si Si O O O O O O O O O Si O Si O O O O O O Si Si Si O Si O Si O Si O O Si O Si Si O O O O O O O Hf Hf O O O Hf O O O Hf O Hf Hf O O O O Hf O Hf O O Hf O Hf O Hf O O Hf O Hf O O O O O O Hf O O O O Hf Hf Hf O O O O O Hf O Hf O O O Hf Hf Hf O O Hf O Hf O O O O O O In In O O O O O In O In O In O In In O In In O O O O O In O In O In O", "tags": "010101000100110001111001111100000010100001110011001100111000000011110011212111122111122221111111211112222122122221112211222111121211211221221121111111111111111111111111111111", "positions_angstrom": [[1.491, 1.993, 8.706], [1.795, 4.225, 9.837], [9.067, 2.102, 5.2], [6.097, 10.464, 12.478], [9.126, 8.83, 7.358], [9.174, 6.095, 14.594], [10.117, 4.784, 8.082], [3.852, 3.66, 6.369], [1.049, 8.034, 7.425], [4.719, 0.318, 11.672], [8.272, 7.332, 5.357], [5.706, 0.946, 7.927], [7.278, 2.017, 9.807], [0.296, 10.126, 8.92], [5.2, 6.271, 6.984], [8.322, 10.027, 5.162], [3.523, 3.583, 7.929], [0.986, 0.82, 9.761], [3.201, 6.894, 11.756], [5.725, 3.435, 11.518], [7.711, 7.276, 10.162], [2.605, 4.09, 5.457], [10.39, 8.672, 8.36], [2.326, 0.185, 10.517], [7.05, 1.258, 12.352], [1.857, 10.051, 14.394], [6.867, 8.694, 10.262], [7.044, 2.575, 11.342], [1.323, 4.971, 5.831], [8.034, 4.657, 5.554], [4.728, 7.453, 5.978], [4.507, 6.543, 8.431], [7.152, 0.854, 8.678], [3.943, 8.838, 6.274], [3.013, 7.559, 10.272], [4.949, 4.838, 6.279], [9.718, 5.144, 9.655], [9.481, 3.463, 7.378], [6.614, 1.457, 5.481], [8.233, 0.871, 7.459], [0.058, 4.29, 5.092], [7.458, 9.92, 9.401], [0.88, 9.848, 13.116], [4.05, 7.932, 9.084], [1.112, 4.947, 7.459], [1.286, 8.006, 5.812], [0.058, 1.416, 10.936], [3.779, 2.261, 10.005], [4.82, 10.1, 5.847], [6.773, 6.34, 7.245], [8.254, 3.546, 11.872], [10.186, 7.739, 9.666], [9.26, 3.594, 5.761], [5.319, 1.043, 6.337], [2.643, 3.066, 9.147], [6.098, 9.027, 18.102], [3.446, 1.176, 11.154], [9.29, 6.03, 7.442], [9.034, 8.709, 5.733], [0.013, 8.662, 5.084], [8.076, 6.075, 6.361], [2.578, 8.879, 5.423], [1.52, 6.485, 5.334], [8.101, 0.973, 5.836], [5.361, 8.533, 9.776], [8.301, 7.45, 14.967], [9.194, 6.614, 10.267], [9.64, 6.367, 11.826], [3.565, 8.89, 7.853], [4.25, 2.17, 5.941], [6.832, 9.156, 11.819], [3.323, 9.428, 14.284], [7.153, 5.488, 23.651], [2.927, 6.947, 20.835], [4.441, 5.725, 23.751], [10.041, 1.637, 19.727], [6.234, 10.627, 20.216], [10.193, 0.947, 16.506], [6.716, 7.258, 14.826], [4.558, 1.822, 23.79], [8.465, 0.373, 23.793], [9.075, 10.309, 18.802], [10.267, 3.668, 19.712], [9.046, 4.126, 13.537], [8.344, 5.322, 18.155], [7.223, 7.415, 22.964], [1.659, 3.681, 22.182], [5.52, 7.438, 24.184], [10.739, 3.605, 23.77], [0.535, 8.597, 18.339], [3.036, 5.885, 18.274], [4.895, 8.092, 14.34], [1.33, 9.362, 15.801], [6.952, 7.166, 18.157], [8.642, 1.385, 21.359], [9.032, 8.661, 14.204], [9.816, 9.196, 23.586], [2.499, 4.112, 20.342], [1.855, 7.33, 19.151], [5.663, 7.103, 19.742], [9.818, 8.952, 20.108], [8.282, 8.173, 24.357], [8.568, 6.298, 21.82], [9.432, 5.225, 23.344], [5.948, 2.072, 22.357], [1.493, 3.968, 18.629], [2.972, 2.232, 22.708], [5.152, 5.512, 21.936], [0.644, 10.431, 20.504], [2.587, 5.138, 23.188], [3.236, 10.614, 23.95], [8.74, 9.129, 21.875], [6.643, 3.994, 22.202], [8.464, 7.498, 19.424], [0.394, 7.313, 20.614], [1.283, 1.941, 18.576], [10.515, 6.885, 23.83], [4.431, 9.052, 23.42], [4.994, 9.002, 20.05], [3.027, 5.738, 16.206], [4.889, 3.772, 24.265], [5.749, 10.633, 23.91], [8.276, 3.412, 23.249], [7.436, 0.563, 16.255], [8.329, 2.264, 18.424], [9.399, 5.59, 20.06], [3.664, 9.728, 21.562], [9.643, 1.917, 23.127], [1.787, 1.184, 14.56], [0.464, 0.467, 23.738], [3.304, 8.832, 18.88], [6.916, 3.847, 18.648], [7.085, 0.232, 22.284], [8.722, 2.283, 16.206], [3.715, 0.794, 16.668], [3.134, 7.465, 23.646], [1.945, 0.336, 22.217], [2.572, 3.804, 16.793], [1.551, 6.943, 22.439], [6.056, 8.886, 22.017], [0.619, 2.022, 21.636], [0.265, 5.176, 21.775], [1.093, 8.912, 22.553], [7.822, 4.284, 20.554], [5.449, 3.74, 19.948], [3.179, 9.354, 16.904], [9.965, 5.606, 16.628], [7.859, 3.952, 15.208], [6.233, 2.751, 16.998], [4.337, 5.501, 14.643], [1.267, 6.362, 15.852], [1.692, 6.976, 12.421], [5.479, 1.189, 15.615], [4.032, 7.631, 16.134], [1.641, 1.916, 16.475], [5.814, 9.996, 14.025], [5.867, 4.417, 15.616], [3.321, 5.272, 11.774], [1.104, 5.045, 11.48], [4.257, 5.423, 20.021], [9.437, 2.265, 14.212], [4.192, 3.707, 12.803], [9.931, 9.462, 16.805], [0.472, 5.804, 18.561], [10.326, 3.546, 16.745], [2.806, 2.118, 12.334], [8.624, 7.703, 16.598], [0.501, 3.954, 13.063], [7.118, 0.418, 18.347], [5.919, 5.47, 17.497], [10.497, 7.979, 12.972], [4.425, 7.549, 12.545], [0.609, 1.758, 12.869], [5.046, 2.827, 14.468]]}, "run_times": ["melt and quench of 2 cells with the learned potential PET-MAD, 64 runs (174 atoms): 3,226 to 5,689 s each on 4 vCPUs (AMD EPYC, Intel Xeon).", "r²SCAN relaxation, 127 runs (174 atoms): 132 to 1,174 s each on 16 vCPUs (AMD EPYC, Intel Xeon).", "HSE06 single point, 4 runs (174 atoms): 539 to 1,012 s each on 16 vCPUs (AMD EPYC, Intel Xeon)."]}